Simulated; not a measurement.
{"formula": "La2Pd4Ge3Sb", "space_group": "P-4m2", "property": "Bader charges", "method": {"name": "r²SCAN, with Bader's analysis of the density", "program": "our DFT code", "known_error": "In our tests on over 100 crystals, our DFT code's and VASP's mean charges of an element differed by 0.01 e in the median, and by about 0.3 e at most, in perchlorates, where our DFT code's match a calculation with all the electrons."}, "notes": ["Sites are numbered by element in the order of the structure's list, and are given only where an element's atoms differ by 0.05 e or more.", "A Bader charge is not an oxidation state: in a salt it's usually smaller, and in an alloy it also counts how the atoms share the space.", "Our own script averages the atoms' charges, and gives any maximum of the density on a bond between two like atoms of a non-metal or metalloid to those atoms.", "Electrons between the atoms, as in an electride, count as an atom's unless the density has a maximum there.", "The values leave out spin–orbit coupling."], "values": {"mean_charges_e": {"La": 1.62, "Pd": -0.74, "Ge": -0.1, "Sb": 0.01}, "charges_of_unlike_sites_e": {"Pd1": -0.65, "Pd2": -0.65, "Pd3": -0.83, "Ge1": -0.07, "Ge2": -0.12}, "mean_basin_volumes_Å3": {"La": 22.1, "Pd": 20.5, "Ge": 18.4, "Sb": 22.6}}, "structure": {"cell": {"a": 4.436, "c": 10.359}, "sites": [["La", "2g", 0, 0.5, 0.2402], ["Pd", "1a", 0, 0, 0], ["Pd", "1b", 0.5, 0.5, 0], ["Pd", "2g", 0, 0.5, 0.6383], ["Ge", "1c", 0.5, 0.5, 0.5], ["Ge", "2g", 0, 0.5, 0.8776], ["Sb", "1d", 0, 0, 0.5]], "relaxed_in": "r²SCAN", "starting_structure": "a calculated one from the Alexandria database"}, "ground_state": {"method": "r²SCAN", "program": "our DFT code", "energy_above_hull_meV_per_atom": 51, "magnetic_order": "none"}, "run_times": {"this_property": ["Our DFT code, r²SCAN single point with Bader charges (10 atoms, 432 k-points): 49 s on 4 vCPUs (AMD EPYC)."]}}